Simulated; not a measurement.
{"series": "C on Hf's site in monoclinic HfO2, at each charge, as a scatterer of heat", "what_changes": "the charge", "about": "These values are gathered from the members' own records, and the series may have further members that aren't given here. A pair of members is compared in the methods that have both. The methods disagree on it if two put it in opposite orders, each by more than any stated margin, and it's otherwise too close to tell if one is within that margin. Signs are counted likewise. A percentage is null where the mean size is within the margin. Agreement between methods doesn't show that they're right.", "quantities": [{"quantity": "the thermal resistivity that 1e20 defects per cm³ add at 300 K, in m K/kW", "methods_and_checks": ["Each value is from VASP's force constants in that method, our T-matrix for one defect, and phono3py's Boltzmann equation, with our own sum over the three lowest branches. HSE06 and PBEsol take part of their force constants from r²SCAN, so the three aren't independent. Scattering by free carriers is left out, and for dopants that give them the measured added resistivity is typically four times r²SCAN's. For other impurities r²SCAN's is typically off by a factor of 1.6, either way. Both missed our pass mark of 1.5. Defects nearly always lower the conductivity, so the tally of signs says little here."], "members": [{"member": "a charge of 0", "note": "In r²SCAN the guest has moved 1.3 Å off the site of the Hf that it replaces, so it isn't a plain substitution, and is more like an interstitial beside a vacancy.", "r²SCAN": 29.0, "HSE06": 29.4, "PBEsol": 29.3}, {"member": "a charge of −4", "note": "In r²SCAN the guest has moved 2.3 Å off the site of the Hf that it replaces, so it isn't a plain substitution, and is more like an interstitial beside a vacancy.", "r²SCAN": 39.1, "HSE06": 38.9, "PBEsol": 41.1}], "agreement": {"all methods": {"on_each_member's_sign": {"agree": 2, "disagree": 0}, "on_each_pair's_order": {"agree": 1, "disagree": 0}}, "HSE06 against r²SCAN": {"on_each_member's_sign": {"agree": 2, "disagree": 0}, "on_each_pair's_order": {"agree": 1, "disagree": 0}, "mean_difference": 0.1, "mean_absolute_difference_as_percent_of_the_mean_size": 0.9, "mean_absolute_difference_in_changes_between_members_as_percent_of_their_mean_size": 5.9}, "PBEsol against r²SCAN": {"on_each_member's_sign": {"agree": 2, "disagree": 0}, "on_each_pair's_order": {"agree": 1, "disagree": 0}, "mean_difference": 1.15, "mean_absolute_difference_as_percent_of_the_mean_size": 3.4, "mean_absolute_difference_in_changes_between_members_as_percent_of_their_mean_size": 16.8}}}, {"quantity": "the fall in the conductivity, as a mean over directions, at 300 K with 1e20 defects per cm³, in per cent", "methods_and_checks": ["Each value is from VASP's force constants in that method, our T-matrix for one defect, and phono3py's Boltzmann equation, with our own sum over the three lowest branches. HSE06 and PBEsol take part of their force constants from r²SCAN, so the three aren't independent. Scattering by free carriers is left out, and for dopants that give them the measured added resistivity is typically four times r²SCAN's. For other impurities r²SCAN's is typically off by a factor of 1.6, either way. Both missed our pass mark of 1.5. Defects nearly always lower the conductivity, so the tally of signs says little here."], "members": [{"member": "a charge of 0", "note": "In r²SCAN the guest has moved 1.3 Å off the site of the Hf that it replaces, so it isn't a plain substitution, and is more like an interstitial beside a vacancy.", "r²SCAN": 27.5, "HSE06": 27.7, "PBEsol": 27.9}, {"member": "a charge of −4", "note": "In r²SCAN the guest has moved 2.3 Å off the site of the Hf that it replaces, so it isn't a plain substitution, and is more like an interstitial beside a vacancy.", "r²SCAN": 33.8, "HSE06": 33.7, "PBEsol": 35.2}], "agreement": {"margin": 1.0, "all methods": {"on_each_member's_sign": {"agree": 2, "disagree": 0}, "on_each_pair's_order": {"agree": 1, "disagree": 0}}, "HSE06 against r²SCAN": {"on_each_member's_sign": {"agree": 2, "disagree": 0}, "on_each_pair's_order": {"agree": 1, "disagree": 0}, "mean_difference": 0.05, "mean_absolute_difference_as_percent_of_the_mean_size": 0.5, "mean_absolute_difference_in_changes_between_members_as_percent_of_their_mean_size": 4.8}, "PBEsol against r²SCAN": {"on_each_member's_sign": {"agree": 2, "disagree": 0}, "on_each_pair's_order": {"agree": 1, "disagree": 0}, "mean_difference": 0.9, "mean_absolute_difference_as_percent_of_the_mean_size": 2.9, "mean_absolute_difference_in_changes_between_members_as_percent_of_their_mean_size": 15.9}}}, {"quantity": "the guest's mean stiffness against being moved alone, as a change in per cent from that of the atom that it replaces", "methods_and_checks": ["Each value is from VASP's force constants in that method, our T-matrix for one defect, and phono3py's Boltzmann equation, with our own sum over the three lowest branches. HSE06 and PBEsol take part of their force constants from r²SCAN, so the three aren't independent. Scattering by free carriers is left out, and for dopants that give them the measured added resistivity is typically four times r²SCAN's. For other impurities r²SCAN's is typically off by a factor of 1.6, either way. Both missed our pass mark of 1.5."], "members": [{"member": "a charge of 0", "note": "In r²SCAN the guest has moved 1.3 Å off the site of the Hf that it replaces, so it isn't a plain substitution, and is more like an interstitial beside a vacancy.", "r²SCAN": 123.0, "HSE06": 135.0, "PBEsol": 120.0}, {"member": "a charge of −4", "note": "In r²SCAN the guest has moved 2.3 Å off the site of the Hf that it replaces, so it isn't a plain substitution, and is more like an interstitial beside a vacancy.", "r²SCAN": -9.0, "HSE06": -1.0, "PBEsol": -6.0}], "agreement": {"margin": 2.0, "all methods": {"on_each_member's_sign": {"agree": 1, "disagree": 0, "too_close_to_tell": 1}, "on_each_pair's_order": {"agree": 1, "disagree": 0}}, "HSE06 against r²SCAN": {"on_each_member's_sign": {"agree": 1, "disagree": 0, "too_close_to_tell": 1}, "on_each_pair's_order": {"agree": 1, "disagree": 0}, "mean_difference": 10.0, "mean_absolute_difference_as_percent_of_the_mean_size": 15.2, "mean_absolute_difference_in_changes_between_members_as_percent_of_their_mean_size": 3.0}, "PBEsol against r²SCAN": {"on_each_member's_sign": {"agree": 2, "disagree": 0}, "on_each_pair's_order": {"agree": 1, "disagree": 0}, "mean_difference": 0.0, "mean_absolute_difference_as_percent_of_the_mean_size": 4.5, "mean_absolute_difference_in_changes_between_members_as_percent_of_their_mean_size": 4.5}}}]}